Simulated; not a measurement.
{"formula": "Ba5Au2", "space_group": "C2/c", "property": "orbital make-up of the electronic states", "method": {"name": "r²SCAN, with Löwdin's projections of the states", "program": "our DFT code", "known_error": "In our tests on 61 crystals, our DFT code and VASP agreed within 0.05 eV on a centre and 1 point on a share nine times in ten, but another choice of orbitals often changes a share by 10 to 60% of itself, and typically moves a centre by 0.1 eV, or by 0.3 for an early metal's d and 0.7 for a metal's p."}, "notes": ["Our DFT code projects the states on free atoms' orbitals, made orthogonal by Löwdin's method, and our own script averages over energy, so counts and shares are approximate.", "A shell's centre is the mean energy of the middle 80% of its filled states, over all its element's atoms, and its marks are the means around their 10% and 90% points. Its count includes its share of the bonds, so a formally empty shell has one too.", "Energies are from the Fermi level, and states are counted down to −12 eV, or −17 for Ba 5p. A shell may have gaps between its marks, so its centre is a mean and needn't be a level. Weight in a distant band can pull a mark far out, and the centre too.", "Densities of states are of both spins, and are converged to about 5%, except beside narrow peaks and in dips. Those at the Fermi level are averaged over about 0.1 eV, so beside a steep edge they take in its tail.", "The rest of the states lies in shells that aren't named, such as most elements' outer s, or in no orbital, as between the atoms. Most metals' empty p shells aren't projected on, so their neighbours' counts and shares take in part of that weight.", "The empty d shell of Ba is projected on for the shares, and not for the counts.", "The d shell of Ba is wide enough to take in part of the neighbours' states, so its weight at the Fermi level can be too high.", "These states are calculated without spin–orbit coupling, which would split Au 5d and Ba 5p.", "The remaining notes are on the crystal's structure and ground state.", "r²SCAN can give a metal moments that are too large, or that the real one lacks, and can choose the wrong order."], "values": {"filled_shells": {"Ba 5p": {"electrons_per_atom": 6.0, "centre_eV": -14.54, "lower_mark_eV": -14.8, "upper_mark_eV": -14.3}, "Au 5d": {"electrons_per_atom": 9.8, "centre_eV": -4.61, "lower_mark_eV": -4.7, "upper_mark_eV": -4.5}}, "states_at_the_fermi_level_per_eV_per_atom": 1.03, "mean_states_per_eV_per_atom_in_ranges_from_the_fermi_level": {"−1.5 to 0 eV": 0.72, "−0.3 to 0 eV": 0.93, "0 to 0.3 eV": 1.11, "0 to 1.5 eV": 1.41}, "shares_at_the_fermi_level_percent": {"Ba 5d": 79, "Au 5d": 1, "the rest": 20}, "states_at_the_fermi_level_per_eV_per_atom_of_its_element": {"Ba 5d": 1.13, "Au 5d": 0.036}}, "structure": {"cell": {"a": 19.71, "b": 7.737, "c": 8.436, "beta": 98}, "sites": [["Ba", "4e", 0, 0.0687, 0.25], ["Ba", "8f", 0.0949, 0.4065, 0.9182], ["Ba", "8f", 0.2124, 0.0623, 0.3282], ["Au", "8f", 0.1085, 0.1983, 0.5828]], "relaxed_in": "r²SCAN", "starting_structure": "a calculated one from the Open Quantum Materials Database"}, "ground_state": {"method": "r²SCAN", "program": "our DFT code", "energy_above_hull_meV_per_atom": 9, "magnetic_order": "ferromagnetic", "kind_of_order_is_decided_in_this_method": false}, "notes_on_the_results": {"notes": ["Within 1.5 eV of the Fermi level the density of states, per eV and atom and averaged over about 0.1 eV, is highest (1.81) at +1.15 eV. Within 1.5 eV of the Fermi level it is lowest (0.48) at the lower end of that range."]}, "run_times": {"this_property": ["Our DFT code, r²SCAN single point with density of states, 2 runs (14 atoms, 5×5×5 k-mesh, 648-point k-mesh for the density of states, spin-polarised): 27 to 28 min each on 16 vCPUs (AMD EPYC).", "Of these, the runs added for the analysis of the shells (methods run: r²SCAN) used 7.5 vCPU-hours.", "Of these, the runs added for the analysis of the Fermi level (methods run: r²SCAN) used 7.3 vCPU-hours.", "A calculation may also rest on runs that weren't added for it."]}}